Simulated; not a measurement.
{"formula": "C16H12AgClN2O4S", "space_group": "P-1", "property": "Bader charges", "method": {"name": "r²SCAN+rVV10, with Bader's analysis of the density", "program": "our DFT code", "known_error": "In our tests on over 100 crystals, our DFT code's and VASP's mean charges of an element differed by 0.01 e in the median, and by about 0.3 e at most, in perchlorates, where our DFT code's match a calculation with all the electrons."}, "notes": ["Sites are numbered by element in the order of the structure's list, and are given only where an element's atoms differ by 0.05 e or more.", "A Bader charge is not an oxidation state: in a salt it's usually smaller, and in an alloy it also counts how the atoms share the space.", "Our own script averages the atoms' charges, and gives any maximum of the density on a bond between two like atoms of a non-metal or metalloid to those atoms.", "The remaining notes are on the crystal's structure and ground state.", "r²SCAN+rVV10 puts Cu's and Ag's filled d levels too high, so such a compound's gap is typically 0.6 to 1.1 eV too narrow, and can close."], "values": {"mean_charges_e": {"Ag": 0.66, "C": 0.11, "O": -1.04, "N": -1.32, "H": 0.09, "S": 0.01, "Cl": 3.26}, "charges_of_unlike_sites_e": {"C1": -0.01, "C2": -0.02, "C3": -0.1, "C4": -0.01, "C5": -0.1, "C6": -0.02, "C7": -0.01, "C8": -0.01, "C9": 0.01, "C10": 0.0, "C11": 0.09, "C12": 0.94, "C13": -0.02, "C14": -0.02, "C15": 0.94, "C16": 0.09, "H1": 0.1, "H2": 0.05, "H3": 0.06, "H4": 0.1, "H5": 0.09, "H6": 0.1, "H7": 0.12, "H8": 0.12, "H9": 0.13, "H10": 0.07, "H11": 0.08, "H12": 0.1}, "mean_basin_volumes_Å3": {"Ag": 21.4, "C": 10.2, "O": 16.6, "N": 20.1, "H": 6.0, "S": 22.2, "Cl": 5.4}}, "structure": {"cell": {"a": 7.025, "b": 8.065, "c": 16.248, "alpha": 103.11, "beta": 90.8, "gamma": 116.12}, "sites": [["Ag", "2i", 0.1791, 0.0431, 0.2439], ["C", "2i", 0.0468, 0.4226, 0.3579], ["C", "2i", 0.08, 0.3417, 0.4208], ["C", "2i", 0.1206, 0.6993, 0.7169], ["C", "2i", 0.1692, 0.6181, 0.3661], ["C", "2i", 0.1667, 0.3973, 0.1629], ["C", "2i", 0.2112, 0.3084, 0.008], ["C", "2i", 0.2293, 0.4539, 0.4919], ["C", "2i", 0.2774, 0.3354, 0.0935], ["C", "2i", 0.3219, 0.7318, 0.4361], ["C", "2i", 0.317, 0.255, 0.9441], ["C", "2i", 0.3505, 0.6501, 0.4995], ["C", "2i", 0.397, 0.8296, 0.0976], ["C", "2i", 0.444, 0.7524, 0.9484], ["C", "2i", 0.4504, 0.3041, 0.1145], ["C", "2i", 0.4978, 0.7674, 0.5737], ["C", "2i", 0.5104, 0.7764, 0.0339], ["O", "2i", 0.1237, 0.2853, 0.7576], ["O", "2i", 0.1515, 0.1396, 0.6167], ["O", "2i", 0.4116, 0.4535, 0.6869], ["O", "2i", 0.3953, 0.1884, 0.7329], ["N", "2i", 0.2983, 0.8714, 0.147], ["N", "2i", 0.3855, 0.1357, 0.3649], ["H", "2i", -0.0141, 0.1898, 0.4147], ["H", "2i", 0.0774, 0.3329, 0.9911], ["H", "2i", 0.0787, 0.4668, 0.1422], ["H", "2i", 0.1432, 0.6825, 0.3182], ["H", "2i", 0.185, 0.6165, 0.7414], ["H", "2i", 0.2513, 0.8211, 0.7017], ["H", "2i", 0.2512, 0.3925, 0.5417], ["H", "2i", 0.2803, 0.4938, 0.2192], ["H", "2i", 0.2695, 0.24, 0.8781], ["H", "2i", 0.3109, 0.7781, 0.932], ["H", "2i", 0.4178, 0.8824, 0.4413], ["H", "2i", 0.4966, 0.6719, 0.819], ["S", "2i", 0.0279, 0.8133, 0.807], ["Cl", "2i", 0.2718, 0.2658, 0.6975]], "relaxed_in": "r²SCAN+rVV10", "starting_structure": "a measured one from the Crystallography Open Database"}, "ground_state": {"method": "r²SCAN+rVV10", "program": "our DFT code", "energy_above_hull_meV_per_atom": 496, "magnetic_order": "none"}, "notes_on_the_results": {"notes": ["The basins leave out 2% of the cell, where the density is under 0.001 electrons per bohr³.", "The remaining notes are on the crystal's structure and ground state.", "Its volume ends 5% smaller than in the measured structure from which it began. The calculation leaves out thermal and zero-point expansion."]}, "run_times": {"this_property": ["Our DFT code, r²SCAN+rVV10 single point with Bader charges (74 atoms, 60 k-points): 56 s on 16 vCPUs (AMD EPYC)."]}}